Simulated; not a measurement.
{"formula": "Pd3Bi2Se2", "space_group": "I2_13", "property": "plasma frequency and Fermi velocity", "method": {"name": "r²SCAN", "program": "The DFT code and BoltzTraP2 26.3.1", "known_error": "In our tests on 28 metals, its plasma frequencies missed the measured ones by 13% in the median and were mostly too high, most of all in the magnets Fe and FeSn, at 1.7 and 2.6 times the measured."}, "notes": ["BoltzTraP2 interpolated the bands from 45 irreducible k-points. The sums over the Fermi surface are at 300 K, without spin–orbit coupling. The plasma frequency is Drude's, unscreened. All electrons are taken to have one mean free path λ, which isn't calculated. Correlations that make electrons heavier are left out."], "values": {"plasma_frequency_eV": 3.45, "rms_fermi_velocity_1e5_m_per_s": 6.36, "resistivity_times_mean_free_path_1e-16_ohm_m2": 27.3}, "structure": {"cell": {"a": 8.517}, "sites": [["Pd", "12b", 0.2835, 0, 0.25], ["Bi", "8a", 0.015, 0.015, 0.015], ["Se", "8a", 0.2858, 0.2858, 0.2858]], "relaxed_in": "r²SCAN", "starting_structure": "a calculated one from the Alexandria database"}, "ground_state": {"method": "r²SCAN", "program": "dft", "energy_above_hull_meV_per_atom": 4, "magnetic_order": "none"}, "notes_on_the_results": {"notes": ["On their own k-mesh, these sums have 0.25 states per eV and atom at the Fermi level."]}, "run_times": {"this_property": ["r²SCAN single point with band energies (14 atoms, 6×6×6 k-mesh, bands at 23 k-points): 69 s on 4 vCPUs (Intel Xeon).", "r²SCAN single point with band energies, 2 runs (14 atoms, 6×6×6 k-mesh): 10 s (bands at 45 k-points) and 78 s (bands at 320 k-points) on 16 vCPUs.", "BoltzTraP2, band interpolation and Boltzmann transport, 2 runs (14 atoms, 4 bands): 4 s (23 irreducible k-points) and 5 s (45 irreducible k-points) on 4 vCPUs (AMD EPYC).", "Together these used 29 vCPU-minutes."]}}